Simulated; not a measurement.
{"formula": "RbCaPSe4", "space_group": "P2_1/m", "property": "refractive index and optical absorption", "method": {"name": "r²SCAN+rVV10 by independent particles, moved to HSE06's gap, without excitons, local fields, phonons or spin–orbit coupling", "program": "dft", "known_error": "In our tests on 54 crystals with direct gaps over 1.2 eV, it missed the refractive index measured below the gap by 3% on average, while Abbe numbers were about a quarter too high, and absorption near the edge was often only half the measured."}, "notes": ["Local fields, which are strong in a molecule or a molecular ion, would lower the index most along its bonds, and can halve the birefringence.", "The onsets share the error of HSE06's gap. In our tests on 150 semiconductors to which it gave 1 to 4 eV, HSE06 missed the measured gap by 0.3 eV on average, and was up to about 1 eV too narrow in ionic ones.", "Coordinates of k are in the reciprocal axes of the conventional cell.", "The remaining notes are on the crystal's structure and ground state.", "The gap in r²SCAN+rVV10 is typically 20 to 30% too narrow, by our tests."], "structure": {"cell": {"a": 6.708, "b": 6.961, "c": 9.134, "beta": 108.33}, "sites": [["Rb", "2e", 0.2365, 0.25, 0.434], ["Ca", "2e", 0.264, 0.25, 0.9496], ["P", "2e", 0.7026, 0.25, 0.8208], ["Se", "2e", 0.8975, 0.25, 0.0645], ["Se", "2e", 0.8942, 0.25, 0.6649], ["Se", "4f", 0.4912, -0.0014, 0.7792]], "relaxed_in": "r²SCAN+rVV10", "starting_structure": "a calculated one from the Alexandria database"}, "values": {"refractive_index_at_long_wavelengths": 2.23, "electronic_permittivity": 4.97, "refractive_index_at_589_nm": 2.35, "refractive_index_at_589_nm_by_polarisation": {"at 37° from c": 2.27, "along b": 2.38, "at 19° from a": 2.4}, "birefringence_at_long_wavelengths": 0.091, "birefringence_at_589_nm": 0.126, "abbe_number": null, "onset_of_direct_absorption_at_1_per_μm_eV": 2.95, "onset_above_band_gap_eV": 0.44, "onset_of_direct_absorption_at_10_per_μm_eV": 3.44, "direct_absorption_at_589_nm_per_μm": 0, "efficiency_of_an_ideal_solar_cell_0.5_μm_thick_by_direct_absorption_percent": 4.9}, "ground_state": {"method": "r²SCAN+rVV10", "program": "dft", "energy_above_hull_meV_per_atom": 0, "magnetic_order": "none"}, "notes_on_the_results": {"notes": ["Every transition is moved up by 0.62 eV, which makes the least direct gap 2.62 eV, as in HSE06. The band gap in HSE06 is 2.51 eV, and without phonons nothing is absorbed between the two.", "The transition across r²SCAN+rVV10's least direct gap, at the zone-boundary point k = (0.5, 0, 0), is weak: its Kane energy 2|p|²/m is 0.02 eV, as a mean over polarisations. The first transition at that point whose mean Kane energy is 1 eV or more lies 1.27 eV higher.", "Direct absorption that is under 1 per μm, but can still matter in a thick piece, begins at the least direct gap of 2.62 eV.", "Some polarisation reaches 1 per μm at 2.87 eV, and at 3.26 eV all of them do, a spread of 0.39 eV. The first polarisation lies along b and the last at 36° from c, 90° apart.", "Up to 10 eV, the mean ε₂, smoothed by 0.1 eV, has peaks of 7.5 at 7.8 eV and 5.7 at 9.0 eV.", "The mean index rises by 0.1132 from 656 to 486 nm, for an Abbe number of 12.0, which doesn't count, since the crystal absorbs at or near those wavelengths.", "Sunlight (AM1.5G) offers 6.0 mA/cm² above the band gap of 2.51 eV, of which a film 500 nm thick on a mirror, with no reflection at its front, absorbs 2.4 by direct transitions. With only the radiative loss of a perfect absorber with that gap, a film's efficiency would be 4.9%."]}, "run_times": {"this_property": ["HSE06 single point with band energies (14 atoms, 24 k-points, bands at 6 k-points): 35 s on 16 vCPUs (Intel Xeon).", "r²SCAN+rVV10 single point with independent-particle optics (14 atoms, 48 k-points, 24-point k-mesh for the optics, 170 bands, k·p interpolation between the k-points): 2.8 min on 4 vCPUs (Intel Xeon).", "r²SCAN+rVV10 single point with independent-particle optics (14 atoms, 48 k-points, 1 k-point for the optics, 37 empty bands): 74 s on 4 vCPUs (Intel Xeon).", "Together these used 25 vCPU-minutes."]}}